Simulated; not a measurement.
{"formula": "LaTiNbO6", "space_group": "C2", "property": "piezoelectric response", "method": {"name": "r²SCAN, from the Berry phases and stresses of strained cells, the Born charges and the vibrations at Γ, at 0 K", "program": "dft", "known_error": "In our tests of r²SCAN on three crystals like wurtzite, d₃₃ was 2 to 20% from the measured one, and a soft crystal's coefficients, or those whose electrons' and atoms' parts largely cancel, can be much further off."}, "notes": ["The coefficients are the independent ones of one domain, in Voigt's notation, with x along a and y in the plane of a and b. e is for a held strain, and d for a free crystal. Both change sign in the inverted crystal.", "The remaining notes are on the crystal's structure and ground state.", "In a wide-gap oxide of Ti, V, Nb, Ta, Mo or W, the gap in r²SCAN is typically 0 to 15% below the measured edge of absorption, by our tests."], "structure": {"cell": {"a": 11.191, "b": 8.858, "c": 5.273, "beta": 115.06}, "sites": [["La", "2a", 0, 0, 0], ["La", "2b", 0, 0.3796, 0.5], ["Ti", "4c", 0.236, 0.6059, 0.2023], ["Nb", "4c", 0.2304, 0.77, 0.6955], ["O", "4c", 0.1411, 0.6063, 0.7931], ["O", "4c", 0.1406, 0.1498, 0.4041], ["O", "4c", 0.141, 0.2279, 0.9029], ["O", "4c", 0.1406, 0.7678, 0.2865], ["O", "4c", 0.1404, 0.9343, 0.7724], ["O", "4c", 0.1462, 0.4467, 0.2785]], "relaxed_in": "r²SCAN", "starting_structure": "a calculated one from the Materials Project"}, "values": {"largest_longitudinal_e_C_per_m2": 0.14, "largest_longitudinal_d_pC_per_N": 1.6, "largest_shear_d_pC_per_N": 4.6, "size_of_hydrostatic_d_pC_per_N": 0.2, "largest_longitudinal_g_mV_m_per_N": 7.4, "largest_thickness_coupling_k2_percent": 0.1, "largest_shear_thickness_coupling_k2_percent": 0.3, "largest_clamped_film_e31f_C_per_m2": 0.19, "largest_harvesting_figure_GPa": 0.16, "e_C_per_m2": {"e14": 0.04, "e16": 0.02, "e21": 0.02, "e22": 0.02, "e23": -0.03, "e25": 0.05, "e34": 0.1, "e36": 0.15}, "d_pC_per_N": {"d14": 0.6, "d16": 0.6, "d21": 0.3, "d22": 0.2, "d23": -0.2, "d25": 0.7, "d34": 1.9, "d36": 4.5}, "elastic_constants_GPa": {"C11": 182, "C12": 73.9, "C13": 99.9, "C22": 222, "C23": 128, "C33": 230, "C44": 72.3, "C55": 72.6, "C66": 36.4, "C15": -32.5, "C25": -20.9, "C35": -46.5, "C46": -8.1}}, "ground_state": {"method": "r²SCAN", "program": "dft", "energy_above_hull_meV_per_atom": 14, "magnetic_order": "none"}, "notes_on_the_results": {"notes": ["The longitudinal e is largest in size along (x, y, z) = (0.50, 0.59, 0.63), at +0.14 C/m². Of that, 0.00 comes from the electrons with the atoms held, and +0.14 from the atoms' shifts, to which the vibration at 150 cm⁻¹ (43% Nb, 26% O and 21% La, by kinetic energy) gives +0.13.", "A plate's most nearly longitudinal thickness vibration has a coupling k² of up to 0.1%, with the plate's normal along (x, y, z) = (0.65, 0.49, 0.59). Along it, the static permittivity with the cell held is 23.6, and the stiffness against stretching is 158 GPa. A shear thickness vibration's k² is up to 0.3%, with the normal along (x, y, z) = (0.72, 0.00, 0.70). Its motion is along (x, y, z) = (0.00, 1.00, 0.00), with an e of 0.15 C/m² in size and a stiffness at zero field of 45.7 GPa. The static permittivity along that normal is 20.8.", "In a film that its substrate holds in the plane, the transverse coefficient e₃₁,f, which is the charge on its faces for a stretch in the plane, is up to 0.19 C/m² in size, with the film's normal along (x, y, z) = (0.43, 0.53, 0.73). With that normal, e₃₁,f is −0.19 C/m² for a stretch along (x, y, z) = (−0.54, 0.80, −0.26), against −0.04 for one across that. Of the −0.19, −0.04 comes from the electrons with the atoms held, and −0.15 from the atoms' shifts, to which the vibration at 352 cm⁻¹ (66% O and 26% Ti, by kinetic energy) gives −0.19. The harvesting figure e₃₁,f²/ε is up to 0.16 GPa, with the normal along (x, y, z) = (0.54, 0.49, 0.69), where the film's relative permittivity is 24.8.", "In size, the largest longitudinal d is 1.6 pC/N, along (x, y, z) = (0.53, 0.59, 0.61). The largest voltage coefficient g of a plate with electrodes on its faces, which is d over the free crystal's permittivity, both along its normal, is 7.4 mV m/N, along (x, y, z) = (0.61, 0.52, 0.59). The largest shear coefficient of any cut is 4.6 pC/N in size, with the field along (x, y, z) = (−0.13, 0.00, 0.99), and the shear in the plane normal to the field. The hydrostatic coefficient, which is the polarisation that an equal pressure on all sides gives, is 0.2 pC/N in size. For a field along the polar axis, in whichever sense gives the larger result, the least of the three principal strain coefficients is −0.4 pC/N. That is no further from zero than its error of 0.8 pC/N, so its sign isn't settled.", "The remaining notes are on the crystal's structure and ground state.", "The crystal lies 14 meV per atom above another structure of this formula, one from the Materials Project in space group Pna2_1."]}, "run_times": {"this_property": ["r²SCAN DFPT Γ-point phonons, permittivity and Born charges with their ground state (18 atoms, 45 k-points, further k-points of its own for the field's response): 37 s on 16 vCPUs (AMD EPYC).", "r²SCAN single point with Berry-phase polarisation, 5 runs (18 atoms, 80 k-points): 51 to 60 s each on 4 vCPUs (Intel Xeon), summing to 4.7 min.", "r²SCAN single point with Berry-phase polarisation, 4 runs (18 atoms, 80 k-points): 11 to 32 s each on 16 vCPUs, summing to 77 s.", "Together these used 49 vCPU-minutes."]}}